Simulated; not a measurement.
{"formula": "InTe3", "space_group": "Cmcm", "property": "orbital make-up of the electronic states", "method": {"name": "r²SCAN+rVV10, with Löwdin's projections of the states", "program": "our DFT code", "known_error": "In our tests on 61 crystals, our DFT code and VASP agreed within 0.05 eV on a centre and 1 point on a share nine times in ten, but another choice of orbitals often changes a share by 10 to 60% of itself, and typically moves a centre by 0.1 eV, or by 0.3 for an early metal's d and 0.7 for a metal's p."}, "notes": ["Our DFT code projects the states on free atoms' orbitals, made orthogonal by Löwdin's method, and our own script averages over energy, so counts and shares are approximate.", "A shell's centre is the mean energy of the middle 80% of its filled states, over all its element's atoms, and its marks are the means around their 10% and 90% points. Its count includes its share of the bonds, so a formally empty shell has one too.", "Energies are from the Fermi level, and states are counted down to −17 eV. A shell may have gaps between its marks, so its centre is a mean and needn't be a level. Weight in a distant band can pull a mark far out, and the centre too.", "Densities of states are of both spins, and are converged to about 5%, except beside narrow peaks and in dips. Those at the Fermi level are averaged over about 0.1 eV, so beside a steep edge they take in its tail.", "The rest of the states lies in shells that aren't named, such as most elements' outer s, or in no orbital, as between the atoms.", "These states are calculated without spin–orbit coupling, which would split In 5p and Te 5p."], "structure": {"cell": {"a": 4.387, "b": 25.621, "c": 4.371}, "sites": [["In", "4c", 0, 0.1896, 0.25], ["Te", "4c", 0, 0.0746, 0.25], ["Te", "4c", 0, 0.3036, 0.25], ["Te", "4c", 0, 0.4332, 0.25]], "relaxed_in": "r²SCAN+rVV10", "starting_structure": "a calculated one from the Alexandria database"}, "values": {"filled_shells": {"In 5s": {"electrons_per_atom": 1.3, "centre_eV": -5.41, "lower_mark_eV": -9.5, "upper_mark_eV": -1.4}, "In 5p": {"electrons_per_atom": 1.7, "centre_eV": null, "lower_mark_eV": null, "upper_mark_eV": -1.3}, "Te 5s": {"electrons_per_atom": 1.8, "centre_eV": -11.43, "lower_mark_eV": -13.1, "upper_mark_eV": -6.8}, "Te 5p": {"electrons_per_atom": 4.1, "centre_eV": -3.12, "lower_mark_eV": -6.2, "upper_mark_eV": -0.8}}, "states_at_the_fermi_level_per_eV_per_atom": 0.35, "mean_states_per_eV_per_atom_in_ranges_from_the_fermi_level": {"−1.5 to 0 eV": 0.5, "−0.3 to 0 eV": 0.39, "0 to 0.3 eV": 0.33, "0 to 1.5 eV": 0.44}, "shares_at_the_fermi_level_percent": {"Te 5p": 78, "In 5s": 8, "In 5p": 6, "Te 5s": 5, "the rest": 3}, "states_at_the_fermi_level_per_eV_per_atom_of_its_element": {"In 5s": 0.11, "In 5p": 0.08, "Te 5s": 0.021, "Te 5p": 0.36}}, "ground_state": {"method": "r²SCAN+rVV10", "program": "our DFT code", "energy_above_hull_meV_per_atom": 79, "magnetic_order": "none"}, "notes_on_the_results": {"notes": ["Part of In 5p lies far down, among the s bands, which pull its lower mark down to −12.2 eV, and can pull its centre too, which comes out at −5.10 eV, so neither is given as a value.", "Within 1.5 eV of the Fermi level the density of states, per eV and atom and averaged over about 0.1 eV, is highest (0.70) at −1.10 eV. Within 1.5 eV of the Fermi level it is lowest (0.32) at +0.05 eV.", "The remaining notes are on the crystal's structure and ground state.", "The crystal's relaxation began in space group P2_1/m with 8 atoms in the primitive cell, and ended within 0.03 Å of the higher symmetry of space group Cmcm."]}, "run_times": {"this_property": ["Our DFT code, r²SCAN+rVV10 single point with density of states (8 atoms, 192 k-points, 1,125-point k-mesh for the density of states): 24 s on 16 vCPUs (AMD EPYC)."]}}